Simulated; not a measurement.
{"formula": "Ca2Rh3ZnGa4", "space_group": "P-4m2", "property": "Bader charges", "method": {"name": "r²SCAN, with Bader's analysis of the density", "program": "our DFT code", "known_error": "In our tests on over 100 crystals, our DFT code's and VASP's mean charges of an element differed by 0.01 e in the median, and by about 0.3 e at most, in perchlorates, where our DFT code's match a calculation with all the electrons."}, "notes": ["Sites are numbered by element in the order of the structure's list, and are given only where an element's atoms differ by 0.05 e or more.", "A Bader charge is not an oxidation state: in a salt it's usually smaller, and in an alloy it also counts how the atoms share the space.", "Our own script averages the atoms' charges, and gives any maximum of the density on a bond between two like atoms of a non-metal or metalloid to those atoms.", "Electrons between the atoms, as in an electride, count as an atom's unless the density has a maximum there."], "structure": {"cell": {"a": 4.112, "c": 10.701}, "sites": [["Ca", "2g", 0, 0.5, 0.2561], ["Rh", "1a", 0, 0, 0], ["Rh", "2g", 0, 0.5, 0.6325], ["Zn", "1b", 0.5, 0.5, 0], ["Ga", "1c", 0.5, 0.5, 0.5], ["Ga", "1d", 0, 0, 0.5], ["Ga", "2g", 0, 0.5, 0.8638]], "relaxed_in": "r²SCAN", "starting_structure": "a calculated one from the Alexandria database"}, "values": {"mean_charges_e": {"Ca": 1.42, "Rh": -1.1, "Zn": -0.01, "Ga": 0.12}, "charges_of_unlike_sites_e": {"Rh1": -0.88, "Rh2": -1.21, "Ga1": 0.32, "Ga2": 0.32, "Ga3": -0.09}, "mean_basin_volumes_Å3": {"Ca": 13.6, "Rh": 23.5, "Zn": 16.3, "Ga": 16.8}}, "ground_state": {"method": "r²SCAN", "program": "our DFT code", "energy_above_hull_meV_per_atom": 57, "magnetic_order": "none"}, "run_times": {"this_property": ["Our DFT code, r²SCAN single point with Bader charges (10 atoms, 486 k-points): 40 s on 4 vCPUs (AMD EPYC)."]}}